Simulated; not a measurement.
{"formula": "LiSc2Cl6", "space_group": "R3", "property": "relaxed structure and formation energy", "method": {"name": "r²SCAN", "program": "dft", "known_error": "On oxides and halides in our tests, it missed measured formation enthalpies by 0.07 eV per atom and volumes by 1% on average. Its competing phases and elements may have used any of our builds. Put on one zero, their energies agreed within 0.13 meV per atom in nine of ten, but about one magnetic run in fifty ended in another state."}, "notes": ["A learned potential took the relaxation's first steps, and DFT finished it. No distortion of lower symmetry was looked for, except any that an order of spins or orbitals brings, so the crystal may be unstable against one.", "The hull is built from a list of measured and predicted phases of these elements, in the same method. Most of those were relaxed by a learned potential and then loosely by DFT, which in a few left the potential's cell as it was.", "In our tests the cohesive energies of 22 transition metals missed by 0.4 eV per atom on average, and a compound carries its elements' errors in proportion.", "A label such as Sc1 counts that element's sites, in the structure's order.", "The formation energy is relative to bcc Li, hcp Sc (ferromagnetic in r²SCAN, unlike the real metal; the moments lower that metal by about 40 meV per Sc atom) and Cl₂ molecules.", "Our list of phases has no other structure of this formula, so none was compared.", "r²SCAN can choose the wrong magnetic order, or give one to a crystal that really has none."], "caution": "Some of these results are doubtful; see the notes after them.", "structure": {"cell": {"a": 6.416, "c": 17.516}, "sites": [["Li", "3a", 0, 0, 0], ["Sc", "3a", 0, 0, 0.329], ["Sc", "3a", 0, 0, 0.5012], ["Cl", "9b", -0.0028, 0.3336, 0.2497], ["Cl", "9b", 0.0236, 0.6788, 0.081]], "relaxed_in": "r²SCAN", "before_relaxation": {"source": "a calculated one from the Alexandria database", "space_group": "R3", "cell": {"a": 6.498, "c": 17.655}, "sites": [["Li", "3a", 0, 0, 0], ["Sc", "3a", 0, 0, 0.3302], ["Sc", "3a", 0, 0, 0.5033], ["Cl", "9b", 0.0001, 0.335, 0.252], ["Cl", "9b", 0.0311, 0.6839, 0.0828]]}}, "values": {"formation_energy_eV_per_atom": -2.287, "energy_above_hull_meV_per_atom": 0, "cohesive_energy_eV_per_atom": 4.22, "band_gap_eV": 0.93, "gap_is_direct": false, "least_direct_gap_eV": 1.06, "density_g_per_cm3": 2.47, "volume_Å3_per_atom": 23.13, "magnetic_order": "ferromagnetic", "kind_of_order_is_decided_in_this_method": false, "net_moment_μB_per_formula_unit": 1.0, "dimensions_of_bonding": 3, "is_polar": true, "nearest_neighbours_Å": {"Sc–Cl": 2.52, "Li–Cl": 2.57}, "neighbours": {"Li": "6 Cl (3 at 2.57 and 3 at 2.58 Å) [LiCl₆ octahedron, angles 86 to 92°]", "Sc1": "6 Cl (3 at 2.52 and 3 at 2.56 Å) and 1 Sc at 3.02 Å [ScCl₆ octahedron]", "Sc2": "6 Cl (3 at 2.53 and 3 at 2.58 Å) and 1 Sc at 3.02 Å [ScCl₆ octahedron]", "Cl1": "2 Sc at 2.56 and 2.58 Å and 1 Li at 2.58 Å", "Cl2": "2 Sc at 2.52 and 2.53 Å and 1 Li at 2.57 Å"}, "shortest_distances_of_other_pairs_Å": {"Li–Sc": 3.71}, "lowest_mixture_of_other_formulas": [{"formula": "LiSc3Cl8", "space_group": "C2/m", "share_of_atoms": 0.667, "formation_energy_eV_per_atom": -2.27, "structure_is_from": "Alexandria"}, {"formula": "ScCl3", "space_group": "R-3", "share_of_atoms": 0.222, "formation_energy_eV_per_atom": -2.446, "structure_is_from": "the Materials Project"}, {"formula": "LiCl", "space_group": "Fm-3m", "share_of_atoms": 0.111, "formation_energy_eV_per_atom": -2.071, "structure_is_from": "the Materials Project"}], "energy_above_that_mixture_meV_per_atom": 0}, "notes_on_the_results": {"notes": ["Another state ties with parallel spins, which are shown by convention.", "The lowest orders that were compared lie within 1 meV per magnetic atom of each other, so in this method the crystal would order only below about 10 K, if at all, unless other pairs of spins couple more strongly.", "Through its 6 Cl, Li shares edges with 3 Sc, and corners with 6 Sc. Through its 6 Cl, Sc1 shares a face with 1 Sc, edges with 3 Li, and corners with 3 Sc (Sc–Cl–Sc 130°). Through its 6 Cl, Sc2 shares a face with 1 Sc, and corners with 6 Li and 3 Sc (Sc–Cl–Sc 130°).", "The relaxed crystal is itself among the listed phases, one from Alexandria.", "The magnetic order is undecided, since the lowest states are too close to rank with confidence.", "The gap depends on the order: in r²SCAN and on the same k-points, another state, with opposed spins and no net moment, has a gap that is 0.07 eV wider.", "The band gap is indirect, from the zone-boundary point k = (0, 0, 1.5) to a point near k = (0.15, 0.48, 0.44). Both edges of the gap belong to the majority spin. The least direct gap within one spin lies at a point near k = (0.31, −0.3, 1.48). Here k is in the reciprocal axes of the conventional cell.", "Without a U, the gap in r²SCAN of a compound with moments on an open d shell can be several times too narrow."]}, "run_times": {"relaxation_and_ground_state": ["The learned potential PET-MAD, first guess at the structure, which DFT may not use (9 atoms): 12 s on 4 vCPUs (AMD EPYC).", "r²SCAN single point, 6 runs (9 atoms): from 8 s (98 k-points, light settings) to 37 s (6×6×6 k-mesh, spin-polarised) on 4 vCPUs (Intel Xeon), summing to 1.7 min.", "r²SCAN single point, 5 runs (spin-polarised): from 7 s (18 atoms, 49 k-points, light settings) to 21 s (18 atoms, 54 k-points, light settings) on 16 vCPUs, summing to 75 s.", "r²SCAN relaxation (9 atoms, 98 k-points, spin-polarised, 5 steps): 11 s on 16 vCPUs (Intel Xeon).", "r²SCAN single point (9 atoms, 98 k-points, spin-polarised, light settings): 42 s on 4 vCPUs (Intel Xeon).", "r²SCAN single point, 4 runs (spin-polarised, light settings): from 11 s (18 atoms, 49 k-points) to 93 s (36 atoms, 64 k-points) on 16 vCPUs, summing to 3.3 min.", "r²SCAN single point with band energies, 2 runs (9 atoms, 6×6×6 k-mesh, spin-polarised): 10 s (bands at 79 k-points) and 21 s (bands at 114 k-points) on 16 vCPUs.", "Together these used 94 vCPU-minutes."]}}